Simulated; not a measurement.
{"material": "amorphous SiO₂/largely crystalline HfO₂ with an oxide layer of 50% Al and 50% Dy, at 3.6×10¹⁴ cations/cm²", "family": "thinner and thicker dipole layers between amorphous silica and largely crystalline hafnia", "design": {"dopant": "Al", "codopant": "Dy", "share": 50, "cations": 4}, "added_cations_1e14_per_cm2": {"Al": 1.81, "Dy": 1.81}, "method": "Learned potentials made this structure. NEP89 quenched the two films, and PET-MAD relaxed them, and then, with every mass set to 25 u, melted the middle of the stack at 5000 K, held it at 3200 K for 4.5 ps, cooled it to 1400 K in 9 ps and then to 100 K, and relaxed it. r²SCAN in our DFT code at 500 eV (PAW, Γ point, dipole correction) then relaxed it for up to 12 steps, towards 0.12 eV/Å. Atoms tagged 0 stayed where the potentials put them, and those tagged 2 moved as one body. The undoped stacks' and crystalline oxides' values were calculated beforehand in our DFT code, with the same PAW files. A threshold shift is the vacuum step of a blank, which is the same stack with a layer of HfO₂, less this stack's. The learned potential is poor for open 4f shells, so it melted Y in place of Dy, and only the DFT relaxation tells the two apart. There Dy is trivalent, with its 4f electrons held in the core, so their levels are left out of the gap. The blank's layer has as many cations as this one. What HSE06 adds to the blank is taken from a blank with eight. No cell was tested for whether bonds still join the silica to the hafnia.", "check_against_measurements": "At this dose the method failed its check. With La, Al and Y, mean shifts from the blank were 0.165 V off, where predicting no shift gives 0.166, though the three came out in the measured order. From the stack with no layer, which wasn't the check's zero, they were 0.05 V off. The measured values were interpolated or scaled from other doses, and the other elements and quantities are unchecked at this one. Measured with Al alone, in other stacks: +40 mV for each 10¹⁴/cm² (Suarez-Segovia et al., IEEE Electron Device Letters), and +0.12 V for 0.56 nm of its oxide (Zheng et al., IEEE Transactions on Electron Devices, 2022). Measured with Dy alone, in other stacks: about −0.25 V from a 1 nm cap, of which an unknown share reached the interface (Van Elshocht et al., Journal of Vacuum Science and Technology B 27, 209, 2009).", "limits": "There is no silicon channel, gate metal or fixed charge, and the layer was put at the interface by hand. The potentials have no explicit long-range electrostatics. PET-MAD's energies favour large dipoles more than r²SCAN's do, so it probably exaggerates differences between layers. The slab's free faces can set its gap. The melt's height is fixed by an assumed volume for each oxide, which the added thickness mostly repeats.", "note": "This is one small glass. Its step scatters from glass to glass by 0.6 to 1.2 V, depending on the layer, so only the mean of many is a prediction. A state's shares are as our DFT code divides it among the atoms, and another division would give other shares.", "caution": "Some of these results are doubtful; see the notes after them.", "zero_of_the_shifts": "The blank only adds HfO₂ to HfO₂, which should shift nothing, yet its vacuum step lies 0.21 ± 0.05 V from that of the stack with no layer, for an unknown cause. So the zero of these shifts is unsure by about that much, and those from the blank were mostly more negative than the measured ones. This layer's mean shift is negative from the blank and positive from the stack with no layer, so the calculation doesn't show which way it moves a threshold.", "threshold_shift_of_all_cells_V": {"mean": -0.112, "standard_error": 0.088, "cells": 124, "mean_from_the_stack_with_no_layer": 0.103}, "r2SCAN": {"vacuum_step_hafnia_less_silica_eV": -1.754, "slab_gap_eV": 4.341, "highest_filled_state_shares": {"O": 0.96, "Si": 0.03, "Hf": 0.0, "Al": 0.0, "Dy": 0.01}, "lowest_empty_state_shares": {"O": 0.4, "Si": 0.0, "Hf": 0.6, "Al": 0.0, "Dy": 0.0}, "threshold_shift_V": 0.222, "largest_force_left_eV_per_angstrom": 0.077, "dopants": {"Al": {"effective_coordination_number": 3.96, "oxygen_bond_angstrom": 1.77, "share_of_its_oxygens_on_Si": 0.5, "share_of_its_oxygens_on_Hf": 0.62}, "Dy": {"effective_coordination_number": 3.89, "oxygen_bond_angstrom": 2.176, "share_of_its_oxygens_on_Si": 0.67, "share_of_its_oxygens_on_Hf": 0.33}}, "Si_O_Si_bridges": 40, "oxygens_on_one_Si": 16, "O_O_bonds": 0}, "structure_from_the_learned_potentials": {"cell_angstrom": [10.5, 10.5, 28.0], "elements": "O O O O O O Si O Si Si Si O O O O O Si Si Si O O O O O O Si Si Si O O O Si O O O O Si O O O O Si O O O O Si Si O O Si Si O O Si O O O O O Si Si Si Si O O O Si O O O Si O O Hf O O Hf Hf Hf O O O Hf O O O O Hf O O O Hf O O Hf O O O O Hf O Hf O O Hf O O O O O O Hf Hf Hf O Hf Hf O O O Hf Hf O Hf O O O Hf O Hf O O O O O O O O Hf Hf O O Hf O O Al O Dy O Al O Dy O", "tags": "0100011001001011101011011001110111101000011011110111000011000001101010102222111211211221221221212221112212222111221111111222111212112121212222111111111111", "positions_angstrom": [[2.609, 7.785, 8.406], [3.457, 7.093, 12.131], [5.663, 5.964, 8.623], [4.306, 8.141, 6.457], [8.296, 1.01, 6.294], [7.746, 0.283, 12.21], [8.994, 4.035, 11.754], [8.242, 5.737, 7.618], [5.286, 4.387, 8.556], [0.641, 4.929, 13.832], [10.488, 8.053, 6.571], [6.395, 3.799, 7.547], [1.76, 8.5, 13.569], [2.153, 3.563, 5.838], [5.217, 3.935, 10.077], [1.414, 9.877, 9.352], [5.266, 3.133, 13.868], [8.825, 5.439, 6.131], [1.306, 8.26, 9.25], [3.838, 4.085, 7.894], [5.794, 1.066, 10.63], [8.731, 9.742, 17.067], [0.274, 1.742, 6.127], [7.833, 2.843, 11.846], [6.994, 0.902, 15.248], [6.728, 1.001, 6.624], [0.624, 3.317, 6.372], [7.022, 6.319, 17.986], [7.673, 6.82, 9.925], [9.765, 10.232, 10.749], [6.477, 1.127, 8.252], [6.039, 0.063, 9.363], [1.944, 4.272, 10.236], [7.262, 9.623, 9.91], [5.762, 1.739, 13.05], [6.797, 8.0, 7.642], [0.729, 3.487, 9.585], [1.538, 8.068, 6.054], [9.853, 0.628, 8.322], [2.889, 5.972, 6.382], [6.051, 10.086, 6.2], [1.869, 7.416, 12.338], [0.846, 1.883, 9.979], [4.785, 4.361, 5.478], [0.562, 10.067, 15.414], [5.315, 1.871, 17.133], [1.897, 9.172, 15.106], [0.232, 0.437, 9.642], [9.567, 6.902, 5.834], [9.82, 3.918, 10.381], [8.309, 9.66, 11.174], [7.549, 6.824, 11.54], [9.976, 4.324, 5.802], [4.895, 9.647, 8.522], [7.15, 6.618, 8.435], [6.222, 2.207, 5.64], [5.278, 9.138, 13.554], [1.286, 7.754, 10.817], [7.487, 4.775, 5.368], [0.604, 3.731, 7.926], [3.409, 4.463, 6.36], [5.507, 8.925, 7.204], [6.265, 3.812, 5.927], [6.806, 1.54, 11.818], [4.437, 4.148, 13.002], [0.049, 7.833, 8.223], [9.927, 3.872, 13.169], [2.859, 7.511, 6.822], [8.357, 5.488, 11.999], [9.984, 9.557, 6.222], [8.363, 8.216, 11.897], [9.77, 0.587, 6.715], [8.843, 3.608, 20.618], [1.85, 8.859, 20.624], [7.093, 10.273, 21.103], [3.593, 1.213, 22.632], [0.036, 4.706, 18.905], [3.581, 0.807, 17.406], [1.934, 3.569, 18.46], [5.345, 2.36, 22.206], [7.046, 7.502, 19.121], [4.226, 6.792, 14.806], [3.598, 8.904, 22.583], [10.445, 0.413, 17.158], [9.103, 4.202, 16.724], [1.846, 6.138, 20.815], [7.096, 6.464, 22.627], [7.184, 2.343, 18.634], [7.095, 5.023, 21.102], [1.846, 3.61, 20.62], [10.433, 5.788, 14.992], [5.348, 3.606, 20.619], [3.594, 10.272, 21.106], [0.176, 7.452, 18.248], [8.845, 8.857, 20.621], [10.371, 5.79, 16.975], [0.096, 6.464, 22.629], [5.344, 0.886, 20.817], [7.095, 1.214, 22.628], [8.9, 1.746, 16.806], [5.182, 0.155, 14.677], [3.213, 10.206, 15.267], [8.844, 2.361, 22.203], [3.596, 3.655, 22.577], [4.22, 4.311, 16.513], [1.847, 7.608, 22.207], [1.845, 0.887, 20.816], [0.094, 1.215, 22.63], [3.597, 6.462, 22.628], [5.347, 9.875, 16.808], [3.806, 9.992, 18.995], [3.541, 2.231, 18.876], [0.095, 10.274, 21.105], [3.595, 5.023, 21.101], [8.875, 8.485, 18.574], [4.185, 2.231, 14.751], [5.189, 3.424, 18.442], [3.671, 6.297, 16.577], [3.568, 7.518, 18.342], [2.069, 7.97, 16.259], [3.641, 4.75, 19.016], [5.346, 7.61, 22.203], [1.845, 2.36, 22.205], [0.094, 8.905, 22.581], [5.33, 8.63, 18.508], [1.844, 10.311, 17.583], [5.681, 6.781, 17.208], [8.845, 0.884, 20.815], [1.858, 8.569, 18.481], [5.343, 8.858, 20.618], [7.082, 0.746, 17.295], [6.998, 9.991, 18.955], [5.346, 6.135, 20.813], [0.272, 2.134, 18.482], [7.093, 8.906, 22.578], [1.818, 3.997, 14.39], [7.095, 3.657, 22.579], [8.444, 6.723, 17.306], [0.092, 3.656, 22.576], [0.095, 5.024, 21.102], [8.846, 7.61, 22.206], [8.846, 6.136, 20.815], [10.426, 9.879, 18.992], [9.051, 3.175, 18.465], [1.168, 5.971, 12.692], [2.24, 2.339, 16.72], [4.84, 7.448, 13.279], [6.928, 4.879, 18.723], [8.386, 2.894, 14.969], [6.092, 6.78, 12.206], [3.007, 3.359, 15.504], [1.82, 5.165, 17.05], [3.724, 4.936, 11.206], [6.551, 3.727, 14.62]]}, "structure_after_r2SCAN": {"cell_angstrom": [10.5, 10.5, 28.0], "elements": "O O O O O O Si O Si Si Si O O O O O Si Si Si O O O O O O Si Si Si O O O Si O O O O Si O O O O Si O O O O Si Si O O Si Si O O Si O O O O O Si Si Si Si O O O Si O O O Si O O Hf O O Hf Hf Hf O O O Hf O O O O Hf O O O Hf O O Hf O O O O Hf O Hf O O Hf O O O O O O Hf Hf Hf O Hf Hf O O O Hf Hf O Hf O O O Hf O Hf O O O O O O O O Hf Hf O O Hf O O Al O Dy O Al O Dy O", "tags": "0100011001001011101011011001110111101000011011110111000011000001101010102222111211211221221221212221112212222111221111111222111212112121212222111111111111", "positions_angstrom": [[2.609, 7.785, 8.406], [3.287, 7.037, 11.936], [5.663, 5.964, 8.623], [4.306, 8.141, 6.457], [8.296, 1.01, 6.294], [7.669, 0.399, 12.142], [8.831, 4.068, 11.601], [8.242, 5.737, 7.618], [5.286, 4.387, 8.556], [0.409, 4.873, 13.616], [10.488, 8.053, 6.571], [6.395, 3.799, 7.547], [1.541, 8.45, 13.349], [2.153, 3.563, 5.838], [5.219, 3.906, 10.066], [1.402, 9.9, 9.355], [5.028, 3.111, 13.762], [8.825, 5.439, 6.131], [1.287, 8.286, 9.204], [3.838, 4.085, 7.894], [5.646, 1.038, 10.567], [8.359, 9.563, 16.748], [0.274, 1.742, 6.127], [7.646, 2.916, 11.697], [6.691, 0.74, 14.979], [6.728, 1.001, 6.624], [0.624, 3.317, 6.372], [6.651, 6.118, 17.672], [7.67, 6.884, 9.91], [9.736, 10.226, 10.769], [6.477, 1.127, 8.252], [6.012, 0.055, 9.337], [1.827, 4.28, 10.232], [7.251, 9.66, 9.896], [5.616, 1.808, 12.898], [6.797, 8.0, 7.642], [0.633, 3.485, 9.568], [1.538, 8.068, 6.054], [9.853, 0.628, 8.322], [2.889, 5.972, 6.382], [6.051, 10.086, 6.2], [1.699, 7.337, 12.175], [0.756, 1.901, 10.022], [4.785, 4.361, 5.478], [0.226, 9.965, 15.124], [4.927, 1.654, 16.806], [1.581, 9.089, 14.871], [0.198, 0.438, 9.661], [9.567, 6.902, 5.834], [9.674, 3.946, 10.242], [8.257, 9.71, 11.182], [7.453, 6.881, 11.512], [9.976, 4.324, 5.802], [4.895, 9.647, 8.522], [7.15, 6.618, 8.435], [6.222, 2.207, 5.64], [4.947, 9.138, 13.27], [1.114, 7.718, 10.706], [7.487, 4.775, 5.368], [0.604, 3.731, 7.926], [3.409, 4.463, 6.36], [5.507, 8.925, 7.204], [6.265, 3.812, 5.927], [6.663, 1.593, 11.695], [4.251, 4.201, 12.942], [0.049, 7.833, 8.223], [9.741, 3.798, 12.983], [2.859, 7.511, 6.822], [8.242, 5.521, 11.944], [9.984, 9.557, 6.222], [8.227, 8.277, 11.936], [9.77, 0.587, 6.715], [8.453, 3.381, 20.292], [1.46, 8.632, 20.299], [6.704, 10.046, 20.778], [3.204, 0.986, 22.306], [-0.356, 4.516, 18.594], [3.192, 0.611, 17.115], [1.553, 3.384, 18.145], [4.955, 2.133, 21.88], [6.671, 7.286, 18.819], [3.934, 6.753, 14.572], [3.209, 8.677, 22.258], [10.067, 0.24, 16.87], [8.8, 4.013, 16.368], [1.457, 5.91, 20.49], [6.706, 6.237, 22.302], [6.802, 2.15, 18.315], [6.705, 4.796, 20.776], [1.456, 3.382, 20.295], [10.164, 5.75, 14.734], [4.959, 3.379, 20.294], [3.205, 10.045, 20.781], [-0.204, 7.278, 17.941], [8.455, 8.63, 20.296], [10.008, 5.625, 16.688], [-0.293, 6.236, 22.304], [4.954, 0.659, 20.492], [6.706, 0.987, 22.302], [8.535, 1.576, 16.522], [4.853, 0.099, 14.45], [2.871, 10.136, 15.075], [8.455, 2.134, 21.877], [3.207, 3.428, 22.252], [3.877, 4.138, 16.23], [1.458, 7.381, 21.882], [1.456, 0.66, 20.491], [-0.295, 0.988, 22.304], [3.208, 6.235, 22.302], [5.033, 9.671, 16.5], [3.434, 9.772, 18.671], [3.16, 2.047, 18.564], [-0.294, 10.047, 20.78], [3.206, 4.796, 20.776], [8.482, 8.296, 18.248], [3.874, 2.118, 14.448], [4.812, 3.224, 18.11], [3.307, 6.133, 16.282], [3.195, 7.314, 18.039], [1.724, 7.867, 15.998], [3.267, 4.55, 18.699], [4.956, 7.382, 21.878], [1.456, 2.133, 21.88], [-0.295, 8.678, 22.255], [4.964, 8.422, 18.185], [1.446, 10.158, 17.344], [5.304, 6.585, 16.918], [8.456, 0.657, 20.49], [1.487, 8.38, 18.16], [4.954, 8.63, 20.293], [6.726, 0.552, 17.005], [6.635, 9.771, 18.644], [4.956, 5.908, 20.487], [-0.108, 1.957, 18.179], [6.703, 8.679, 22.252], [1.571, 3.932, 14.159], [6.706, 3.43, 22.254], [8.065, 6.53, 16.987], [-0.297, 3.429, 22.251], [-0.294, 4.797, 20.777], [8.456, 7.382, 21.881], [8.457, 5.909, 20.49], [10.023, 9.68, 18.68], [8.672, 3.004, 18.132], [0.98, 5.915, 12.515], [1.869, 2.171, 16.412], [4.629, 7.421, 13.091], [6.57, 4.672, 18.396], [8.092, 2.682, 14.658], [5.968, 6.798, 12.108], [2.684, 3.187, 15.236], [1.462, 5.013, 16.782], [3.64, 4.92, 11.084], [6.271, 3.633, 14.634]]}, "notes_on_the_results": {"known_limit": "Where our DFT code holds a lanthanide's 4f shell in the core, it uses pslibrary's PAW files with an added f projector. That projector was set by agreement with VASP, so a repeat in VASP isn't wholly independent. "}, "run_times": ["melt and quench of 2 cells with the learned potential PET-MAD, 64 runs (154 atoms): 1,965 to 4,939 s each on 4 vCPUs (AMD EPYC, Intel Xeon).", "r²SCAN relaxation in our DFT code, 126 runs (154 atoms): 100 to 594 s each on 16 vCPUs (AMD EPYC, Intel Xeon).", "HSE06 single point in our DFT code, 4 runs (154 atoms): 413 to 609 s each on 16 vCPUs (AMD EPYC)."]}